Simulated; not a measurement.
{"formula": "LiBaCrF6", "space_group": "P2_1/c", "property": "effective masses", "method": {"name": "r²SCAN+U without spin–orbit coupling or phonons, as the bare bands' conductivity masses, averaged over each edge's carriers at 300 K", "program": "The DFT code and BoltzTraP2 26.3.1"}, "notes": ["A carrier's mass is the harmonic mean over directions.", "The distance to the next band is the least at one k-point, among the states within 0.1 eV of the edge.", "A density-of-states mass is that of one band with both spins which would hold as many carriers.", "The moments are held in their order, which a real crystal may have lost at 300 K. Another order, even of nearly the same energy, can halve or double a heavy mass.", "Values are capped at 50 mₑ. A heavier mass is only rough, and the interpolation's noise can make it far too light.", "These masses can depend strongly on the U, and with the same U two codes differed by a quarter in one of our tests. Real carriers in such a crystal may hop as small polarons, which are left out.", "Coordinates of k are in the reciprocal axes of the conventional cell.", "The remaining notes are on the crystal's structure and ground state.", "In our tests on five chlorides and bromides, the gap in r²SCAN with a U was up to 1.5 eV too narrow. We have tested no fluoride, whose gap may be several eV too narrow.", "r²SCAN+U can choose the wrong magnetic order, or give one to a crystal that really has none."], "caution": "Some of these results are doubtful; see the notes after them.", "structure": {"cell": {"a": 5.379, "b": 10.381, "c": 8.618, "beta": 91.04}, "sites": [["Li", "4e", 0.2403, 0.0899, 0.1791], ["Ba", "4e", 0.3021, 0.6862, 0.0029], ["Cr", "4e", 0.2393, 0.0876, 0.7685], ["F", "4e", 0.077, 0.6598, 0.6941], ["F", "4e", 0.1032, 0.5826, 0.2922], ["F", "4e", 0.1649, 0.0921, 0.5504], ["F", "4e", 0.3398, 0.104, 0.979], ["F", "4e", 0.3971, 0.2476, 0.242], ["F", "4e", 0.4605, 0.5053, 0.7989]], "relaxed_in": "r²SCAN+U (U = 1 eV on Cr)", "starting_structure": "a calculated one from the Materials Project"}, "values": {"electron_mass_mₑ": 30, "electron_masses_by_direction_mₑ": {"along b": 24, "at 2° from the normal to the ab plane": 25, "at 2° from a": "over 50"}, "electron_density_of_states_mass_mₑ": 13, "effective_density_of_conduction_states_at_300_K_per_cm3": 1.1e+21, "conduction_bottom_at": "zone-boundary point k = (0.5, 0, 0)", "distance_to_the_next_conduction_band_of_its_spin_eV": 0.0, "distance_to_the_conduction_bottom_of_the_other_spin_eV": 0.84, "hole_mass_mₑ": 40, "hole_masses_by_direction_mₑ": {"at 4° from [101]": 24, "at 22° from [10−1]": "over 50", "along b": "over 50"}, "hole_density_of_states_mass_mₑ": 21, "effective_density_of_valence_states_at_300_K_per_cm3": 2.4e+21, "valence_top_at": "Γ", "distance_to_the_next_valence_band_of_its_spin_eV": 0.0, "distance_to_the_valence_top_of_the_other_spin_eV": 2.22}, "ground_state": {"method": "r²SCAN+U", "program": "dft", "energy_above_hull_meV_per_atom": 3, "magnetic_order": "ferromagnetic", "kind_of_order_is_decided_in_this_method": false}, "notes_on_the_results": {"notes": ["Electrons, whose edge lies at the zone-boundary point k = (0.5, 0, 0): 24.0 mₑ along b, 24.6 at 2° from the normal to the ab plane and 54 at 2° from a, with a harmonic mean of 29.8. Their density-of-states mass, that of one band with both spins which would hold as many carriers as all their valleys do, is 12.7 mₑ. At the edge's own wavevector, the next band of its spin lies 0.07 eV higher. Among the states within 0.1 eV of the edge, that vertical distance falls to zero. The other spin's edge lies about 0.84 eV higher.", "The valence band comes within 0.02 eV of its top at the zone-boundary point k = (0.5, 0, 0) too.", "Holes, whose edge lies at Γ: 23.8 mₑ at 4° from [101], 53 at 22° from [10−1] and 77 along b, with a harmonic mean of 40.5. Their band comes within 0.02 eV of that edge at the zone-boundary point k = (0.5, 0, 0), where the gap counts as direct. Their density-of-states mass, that of one band with both spins which would hold as many carriers as all their valleys do, is 20.7 mₑ. At the edge's own wavevector, the next band of its spin lies 0.03 eV lower. Among the states within 0.1 eV of the edge, that vertical distance falls to zero. The other spin's edge lies about 2.22 eV lower.", "The remaining notes are on the crystal's structure and ground state.", "The magnetic order is undecided, since the lowest states are too close to rank with confidence.", "The gap depends on the order: in r²SCAN+U and on the same k-points, another state, with opposed spins and no net moment, has a gap that is 0.10 eV wider."], "on_the_method": {"known_error": "We have no test on magnets or on bands as narrow as its electrons' and holes', whose masses depend strongly on the functional and the U, and whose real carriers often hop as small polarons."}}, "run_times": {"this_property": ["r²SCAN+U single point with band energies, 7 runs (36 atoms, 84 k-points, spin-polarised): from 33 s (bands at 1 k-point) to 2.5 min (bands at 160 k-points) on 16 vCPUs (AMD EPYC), summing to 12 min.", "BoltzTraP2, band interpolation and Boltzmann transport (36 atoms, 20 bands, 156 irreducible k-points): 6 s on 4 vCPUs (Intel Xeon).", "Together these used 3.2 vCPU-hours."]}}